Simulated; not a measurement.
{"formula": "Zr3TiO8", "space_group": "I-42m", "property": "infrared spectrum", "method": {"name": "r²SCAN, from the harmonic vibrations at Γ and the Born charges", "program": "dft", "known_error": "In our tests of r²SCAN on 200 measured infrared and Raman lines of 41 crystals, half of the frequencies were within 1.6% and nine in ten within 7%, soft ones worst, but no intensity was compared with a measurement."}, "notes": ["By symmetry, the optical modes are 4A1 + 3B1, seen in Raman spectra alone; 6B2 + 9E, seen in both Raman and infrared spectra; and 2A2, seen in neither.", "Only a few kinds of bond are examined in naming a mode's motion, so it may also stretch others.", "The lines are at their harmonic, transverse frequencies. Stability away from Γ wasn't calculated. Intensities are areas, averaged over directions and for a mole of the formula as it's written. A relative one has the largest as 100, and is null where symmetry forbids the line. Brackets give the direction of the field that is absorbed. Only the main shares of the kinetic energy are given.", "The remaining notes are on the crystal's structure and ground state.", "In a wide-gap oxide of Ti, V, Nb, Ta, Mo or W, the gap in r²SCAN is typically 0 to 15% below the measured edge of absorption, by our tests."], "caution": "Some of these results are doubtful; see the notes after them.", "values": {"infrared_active_lines": 15, "strongest_line_cm-1": 522, "its_intensity_km_per_mol": 5728, "total_intensity_km_per_mol": 16266, "highest_polar_longitudinal_frequency_cm-1": 799, "lines": [{"frequency_cm-1": 103, "symmetry": "E (⊥ c)", "relative_intensity": 27, "raman_active": true, "kinetic_energy": "O 68%, Zr 32%"}, {"frequency_cm-1": 108, "symmetry": "B1", "relative_intensity": null, "raman_active": true, "kinetic_energy": "Zr 79%, O 21%"}, {"frequency_cm-1": 148, "symmetry": "B2 (∥ c)", "relative_intensity": 0, "raman_active": true, "kinetic_energy": "O 53%, Ti 40%"}, {"frequency_cm-1": 165, "symmetry": "E (⊥ c)", "relative_intensity": 8, "raman_active": true, "kinetic_energy": "Zr 54%, Ti 23%, O 23%"}, {"frequency_cm-1": 168, "symmetry": "A2", "relative_intensity": null, "raman_active": false, "kinetic_energy": "O 100%"}, {"frequency_cm-1": 233, "symmetry": "B2 (∥ c)", "relative_intensity": 14, "raman_active": true, "kinetic_energy": "Zr 52%, O 41%"}, {"frequency_cm-1": 242, "symmetry": "E (⊥ c)", "relative_intensity": 3, "raman_active": true, "kinetic_energy": "Zr 74%, O 19%"}, {"frequency_cm-1": 260, "symmetry": "E (⊥ c)", "relative_intensity": 22, "raman_active": true, "kinetic_energy": "Zr 50%, O 30%, Ti 20%"}, {"frequency_cm-1": 287, "symmetry": "A1", "relative_intensity": null, "raman_active": true, "kinetic_energy": "O 100%"}, {"frequency_cm-1": 298, "symmetry": "B2 (∥ c)", "relative_intensity": 11, "raman_active": true, "kinetic_energy": "Zr 71%, O 25%"}, {"frequency_cm-1": 307, "symmetry": "A1", "relative_intensity": null, "raman_active": true, "kinetic_energy": "O 100%"}, {"frequency_cm-1": 320, "symmetry": "B1", "relative_intensity": null, "raman_active": true, "kinetic_energy": "O 80%, Zr 20%"}, {"frequency_cm-1": 382, "symmetry": "E (⊥ c)", "relative_intensity": 42, "raman_active": true, "kinetic_energy": "O 92%"}, {"frequency_cm-1": 428, "symmetry": "E (⊥ c)", "relative_intensity": 4, "raman_active": true, "kinetic_energy": "O 84%"}, {"frequency_cm-1": 460, "symmetry": "B2 (∥ c)", "relative_intensity": 40, "raman_active": true, "kinetic_energy": "O 74%, Ti 23%"}, {"frequency_cm-1": 489, "symmetry": "E (⊥ c)", "relative_intensity": 1, "raman_active": true, "kinetic_energy": "O 91%"}, {"frequency_cm-1": 522, "symmetry": "E (⊥ c)", "relative_intensity": 100, "raman_active": true, "kinetic_energy": "O 77%, Ti 18%"}, {"frequency_cm-1": 529, "symmetry": "B2 (∥ c)", "relative_intensity": 4, "raman_active": true, "kinetic_energy": "O 98%"}, {"frequency_cm-1": 592, "symmetry": "B1", "relative_intensity": null, "raman_active": true, "kinetic_energy": "O 99%"}, {"frequency_cm-1": 647, "symmetry": "A1", "relative_intensity": null, "raman_active": true, "kinetic_energy": "O 100%"}, {"frequency_cm-1": 680, "symmetry": "B2 (∥ c)", "relative_intensity": 2, "raman_active": true, "kinetic_energy": "O 81%, Ti 15%", "motion": "stretches Ti–O"}, {"frequency_cm-1": 683, "symmetry": "E (⊥ c)", "relative_intensity": 5, "raman_active": true, "kinetic_energy": "O 87%", "motion": "stretches Ti–O"}, {"frequency_cm-1": 710, "symmetry": "A2", "relative_intensity": null, "raman_active": false, "kinetic_energy": "O 100%"}, {"frequency_cm-1": 747, "symmetry": "A1", "relative_intensity": null, "raman_active": true, "kinetic_energy": "O 100%", "motion": "stretches Ti–O"}]}, "structure": {"cell": {"a": 5.041, "c": 10.462}, "sites": [["Zr", "2a", 0, 0, 0], ["Zr", "4d", 0, 0.5, 0.25], ["Ti", "2b", 0, 0, 0.5], ["O", "8i", 0.2073, 0.2073, 0.1572], ["O", "8i", 0.2222, 0.2222, 0.4085]], "relaxed_in": "r²SCAN", "starting_structure": "a calculated one from the Materials Project"}, "ground_state": {"method": "r²SCAN", "program": "dft", "energy_above_hull_meV_per_atom": 22, "magnetic_order": "none"}, "notes_on_the_results": {"notes": ["The Born charges, as means over directions and each element's atoms, are 5.54 for Zr, 4.91 for Ti and −2.69 for O. A line's dipole needn't follow from the mean Born charges, since their principal values run from −3.92 to −1.64 for O.", "In this method a strain lowers the structure's energy, so it is mechanically unstable, and these values are for it undistorted."]}, "run_times": {"this_property": ["r²SCAN DFPT Γ-point phonons, permittivity and Born charges with their ground state (12 atoms, 75 k-points, further k-points of its own for the field's response): 16 s on 16 vCPUs (Intel Xeon)."]}}